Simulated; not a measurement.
{"formula": "K3SbS4", "space_group": "I-43m", "property": "phonon spectrum", "method": {"name": "harmonic phonons by finite displacements in r²SCAN+rVV10", "program": "Our DFT code for the forces and phonopy 4.13 for the interpolation, with our own scripts for the force constants and sums", "known_error": "In our tests of r²SCAN, 11 of 136 crystals with a measured structure had an imaginary mode, and in 7 crystals whose lowest mode was at 20i to 73i cm⁻¹, VASP's lay within 9 cm⁻¹ of it."}, "notes": ["The force constants are from frozen waves at 8 distinct wavevectors, on a superlattice that is at least 26 Å across.", "The LO–TO splitting is from Born charges and ε∞ found by perturbation theory in our DFT code with r²SCAN.", "The optical frequencies at Γ are without the shift of the longitudinal modes.", "The zone's boundary is listed only where a wave doubles the cell.", "The dispersion's lines are in the reciprocal axes of the conventional cell, and run from Γ up to the wave that doubles the primitive cell. A point with * is interpolated, which is least sure for the lowest branches, and can make a real mode imaginary. At ζ = 0 the longitudinal modes have their shift for that direction.", "A negative frequency is an imaginary one.", "The values leave out spin–orbit coupling.", "The remaining notes are on the crystal's structure and ground state.", "A real form can lie above another if it is made at high pressure or temperature. DFT can also misrank two forms, as r²SCAN puts rutile above anatase, and hcp Co above bcc.", "The gap in r²SCAN+rVV10 is typically 20 to 30% too narrow, by our tests."], "caution": "Some of these results are doubtful; see the notes after them.", "values": {"has_imaginary_modes": true, "most_imaginary_frequency_cm-1": -39, "most_imaginary_at": "H", "highest_frequency_cm-1": 378, "optical_frequencies_at_gamma_cm-1": [70, 70, 70, 86, 86, 86, 147, 147, 147, 163, 163, 163, 187, 187, 207, 207, 207, 345, 357, 357, 357], "highest_longitudinal_frequency_at_gamma_cm-1": 378, "frequencies_at_zone_boundary_cm-1": {"H": [-39, -39, -39, 52, 52, 52, 112, 112, 112, 159, 159, 159, 160, 160, 160, 188, 188, 210, 210, 210, 345, 367, 367, 367], "N": [17, 40, 52, 60, 67, 72, 94, 103, 107, 112, 144, 153, 161, 162, 163, 199, 203, 208, 208, 209, 345, 357, 364, 372]}, "dispersion_cm-1": {"(ζ, 0, 0)": {"ζ = 0": [0, 0, 0, 70, 70, 81, 86, 86, 86, 147, 147, 147, 163, 163, 163, 187, 187, 207, 207, 237, 345, 357, 357, 378], "ζ = 1/4*": [-4, -4, 43, 62, 62, 80, 87, 94, 94, 135, 148, 148, 163, 163, 163, 187, 194, 207, 207, 231, 345, 358, 358, 376], "ζ = 1/2": [-20, -20, 53, 53, 58, 67, 100, 103, 103, 127, 152, 152, 161, 163, 163, 187, 203, 208, 208, 218, 345, 362, 362, 373], "ζ = 3/4*": [-34, -34, -7, 51, 51, 60, 109, 110, 110, 145, 156, 156, 160, 162, 162, 188, 199, 209, 209, 209, 345, 365, 365, 370], "ζ = 1": [-39, -39, -39, 52, 52, 52, 112, 112, 112, 159, 159, 159, 160, 160, 160, 188, 188, 210, 210, 210, 345, 367, 367, 367]}, "(ζ, ζ, 0)": {"ζ = 0": [0, 0, 0, 70, 70, 81, 86, 86, 86, 147, 147, 147, 163, 163, 163, 187, 187, 207, 207, 237, 345, 357, 357, 378], "ζ = 1/8*": [8, 20, 23, 65, 67, 82, 85, 90, 91, 141, 146, 148, 163, 163, 163, 188, 190, 207, 207, 234, 345, 357, 358, 377], "ζ = 1/4": [18, 39, 39, 57, 62, 80, 87, 96, 98, 130, 144, 150, 162, 163, 163, 192, 195, 207, 208, 227, 345, 357, 360, 376], "ζ = 3/8*": [21, 40, 50, 57, 63, 74, 92, 101, 104, 117, 144, 152, 161, 162, 163, 197, 198, 208, 209, 217, 345, 357, 362, 373], "ζ = 1/2": [17, 40, 52, 60, 67, 72, 94, 103, 107, 112, 144, 153, 161, 162, 163, 199, 203, 208, 208, 209, 345, 357, 364, 372]}, "(ζ, ζ, ζ)": {"ζ = 0": [0, 0, 0, 70, 70, 81, 86, 86, 86, 147, 147, 147, 163, 163, 163, 187, 187, 207, 207, 237, 345, 357, 357, 378], "ζ = 1/4*": [37, 37, 48, 57, 57, 78, 90, 98, 98, 130, 130, 155, 162, 162, 163, 196, 196, 208, 208, 222, 345, 359, 359, 374], "ζ = 1/2": [52, 52, 52, 66, 66, 66, 100, 100, 100, 111, 111, 162, 162, 162, 170, 203, 203, 203, 209, 209, 345, 364, 364, 364], "ζ = 3/4*": [-19, 29, 29, 60, 60, 60, 102, 102, 112, 135, 135, 160, 162, 162, 165, 199, 199, 204, 210, 210, 345, 362, 367, 367], "ζ = 1": [-39, -39, -39, 52, 52, 52, 112, 112, 112, 159, 159, 159, 160, 160, 160, 188, 188, 210, 210, 210, 345, 367, 367, 367]}}, "density_of_states": {"bin_width_cm-1": 20, "percent_of_modes": [2, 4, 9, 8, 5, 9, 4, 6, 13, 5, 15, 1, 0, 0, 0, 0, 0, 7, 9], "percent_imaginary": 2.3}, "mean_frequency_cm-1": null, "zero_point_energy_meV_per_atom": null, "vibrational_entropy_J_per_K_mol_atoms": null, "isochoric_heat_capacity_J_per_K_mol_atoms": null}, "measured": ["Measured on K3SbS4 (Cmc21): highest zone-centre phonon 390 cm⁻¹ (powder, Raman)."], "structure": {"cell": {"a": 7.654}, "sites": [["K", "6b", 0, 0.5, 0.5], ["Sb", "2a", 0, 0, 0], ["S", "8c", 0.1779, 0.1779, 0.1779]], "relaxed_in": "r²SCAN+rVV10", "starting_structure": "a calculated one from the Materials Project"}, "ground_state": {"method": "r²SCAN+rVV10", "program": "our DFT code", "energy_above_hull_meV_per_atom": 6, "magnetic_order": "none"}, "notes_on_the_results": {"notes": ["There are imaginary modes at 3 of the 8 wavevectors that were calculated. The lowest calculated mode is 39i cm⁻¹ at H. It has 77% of its kinetic energy on K and 23% on S. K moves furthest. So the crystal would distort at 0 K, unless zero-point motion prevents it. Heat can make such a structure stable, which harmonic phonons can't show.", "The sums over the modes don't count as values, since they need every mode to be real. With every imaginary mode, which is 2.3% of all, taken as a real one of the same size, the sums over the zone give a mean frequency of 165 cm⁻¹, a zero-point energy of 30.7 meV per atom, and at 298 K an entropy of 37.8 and a heat capacity of 23.3 J/(K·mol of atoms). The lowest gap in the spectrum runs from 170 to 187 cm⁻¹.", "The remaining notes are on the crystal's structure and ground state.", "The crystal lies 6 meV per atom above another structure of this formula, a measured one (COD 8103946) in space group Cmc2_1."]}, "run_times": {"this_property": ["Our DFT code, r²SCAN+rVV10 single point, 5 runs (8 atoms, 4×4×4 k-mesh): 6 to 9 s each on 4 vCPUs (AMD EPYC), summing to 40 s.", "Our DFT code, r²SCAN+rVV10 single point, 45 runs: from 4 s (16 atoms, 32 k-points) to 26 s (32 atoms, 16 k-points) on 16 vCPUs, summing to 10 min.", "Our DFT code, r²SCAN DFPT permittivity and Born charges with their ground state (8 atoms, 4×4×4 k-mesh, further k-points of its own for the field's response): 12 s on 4 vCPUs (Intel Xeon 6975P-C).", "phonopy, phonon spectrum and thermal properties from given force constants (8 atoms): 2 s on 4 vCPUs (Intel Xeon).", "phonopy, phonon density of states from given force constants (8 atoms): 3 s on 4 vCPUs (Intel Xeon).", "phonopy, phonon dispersion from given force constants (8 atoms): 1 s on 4 vCPUs (Intel Xeon).", "Together these used 2.8 vCPU-hours."]}}